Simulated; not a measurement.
{"formula": "CsK2Au3", "space_group": "P4/mmm", "property": "orbital make-up of the electronic states", "method": {"name": "r²SCAN, with Löwdin's projections of the states", "program": "our DFT code", "known_error": "In our tests on 61 crystals, our DFT code and VASP agreed within 0.05 eV on a centre and 1 point on a share nine times in ten, but another choice of orbitals often changes a share by 10 to 60% of itself, and typically moves a centre by 0.1 eV, or by 0.3 for an early metal's d and 0.7 for a metal's p."}, "notes": ["Our DFT code projects the states on free atoms' orbitals, made orthogonal by Löwdin's method, and our own script averages over energy, so counts and shares are approximate.", "A shell's centre is the mean energy of the middle 80% of its filled states, over all its element's atoms, and its marks are the means around their 10% and 90% points. Its count includes its share of the bonds, so a formally empty shell has one too.", "Energies are from the valence-band top, and states are counted down to −12 eV, or −17 for Cs 5p and K 3p. A shell may have gaps between its marks, so its centre is a mean and needn't be a level. Weight in a distant band can pull a mark far out, and the centre too.", "The shares of the highest filled and the lowest empty state are means over any states that are degenerate with them. Those within 0.3 eV can differ, since a flatter band nearby can outweigh that state.", "The empty d shell of Cs isn't projected on, so the other atoms' shares take in part of that weight.", "These states are calculated without spin–orbit coupling, which would split Au 5d and Cs 5p.", "The remaining notes are on the crystal's structure and ground state.", "In an intermetallic compound, boride, carbide or silicide of a transition metal, the gap in r²SCAN can be too wide as well as too narrow."], "caution": "Some of these results are doubtful; see the notes after them.", "values": {"filled_shells": {"Cs 5p": {"electrons_per_atom": 6.0, "centre_eV": -9.5, "lower_mark_eV": -9.9, "upper_mark_eV": -9.1}, "K 3p": {"electrons_per_atom": 6.0, "centre_eV": -14.51, "lower_mark_eV": -14.6, "upper_mark_eV": -14.4}, "Au 5d": {"electrons_per_atom": 9.9, "centre_eV": -3.08, "lower_mark_eV": -3.4, "upper_mark_eV": -2.8}}, "shares_within_0.3_eV_of_the_valence_band_top_percent": {"the rest": 100}, "shares_within_0.3_eV_of_the_conduction_band_bottom_percent": {"Au 5d": 1, "the rest": 99}, "shares_of_the_highest_filled_state_percent": {"the rest": 100}, "shares_of_the_lowest_empty_state_percent": {"the rest": 100}}, "structure": {"cell": {"a": 4.054, "c": 11.984}, "sites": [["Cs", "1a", 0, 0, 0], ["K", "2g", 0, 0, 0.3428], ["Au", "1d", 0.5, 0.5, 0.5], ["Au", "2h", 0.5, 0.5, 0.1941]], "relaxed_in": "r²SCAN", "starting_structure": "a calculated one from the Alexandria database"}, "ground_state": {"method": "r²SCAN", "program": "our DFT code", "energy_above_hull_meV_per_atom": 29, "magnetic_order": "none"}, "notes_on_the_results": {"notes": ["The highest energy at which Cs 5p holds most of the states is −8.94 eV, and the next band begins 4.60 eV above that. The highest energy at which K 3p holds most of the states is −14.39 eV, and the next band begins 4.25 eV above that.", "The rest of the states lies in shells that aren't named, such as most elements' outer s, or in no orbital, as between the atoms. At the valence-band top and conduction-band bottom it is so large that the named shells are a poor description. Most metals' empty p shells aren't projected on, so their neighbours' counts and shares take in part of that weight."]}, "run_times": {"this_property": ["Our DFT code, r²SCAN single point with density of states (6 atoms, 147 k-points, 980-point k-mesh for the density of states): 15 s on 16 vCPUs (Intel Xeon)."]}}